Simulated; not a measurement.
{"formula": "NdSBr", "space_group": "P2_1/c", "property": "refractive index and optical absorption", "method": {"name": "r²SCAN+rVV10 by independent particles, moved to HSE06's gap, without excitons, local fields, phonons or spin–orbit coupling", "program": "our DFT code"}, "notes": ["The 4f electrons of Nd are held in the core, so every transition from or to them is missing, and the real crystal can absorb light below these onsets.", "The onsets share the error of HSE06's gap. In our tests on six semiconductors with 4f electrons in the core, HSE06's gap was narrower than the measured one, mostly an edge of absorption, by 0.35 eV on average and by up to 0.6.", "The remaining notes are on the crystal's structure and ground state.", "Nd is calculated as trivalent, with its 4f electrons held in the core, so their moment and levels are left out. Its PAW file is pslibrary's, regenerated with an added f projector that was set by agreement with VASP.", "The gap in r²SCAN+rVV10 is usually too narrow, but the 4f levels that are left out, above all Pr's and Tb's, can really lie inside a wide gap, and make the real one narrower still."], "structure": {"cell": {"a": 6.948, "b": 7.085, "c": 6.921, "beta": 99.15}, "sites": [["Nd", "4e", 0.1824, 0.036, 0.289], ["S", "4e", 0.0553, 0.7402, 0.5076], ["Br", "4e", 0.4137, 0.1126, 0.7154]], "relaxed_in": "r²SCAN+rVV10", "starting_structure": "a measured one from the Crystallography Open Database"}, "values": {"refractive_index_at_long_wavelengths": 2.24, "electronic_permittivity": 5.02, "refractive_index_at_589_nm": 2.34, "refractive_index_at_589_nm_by_polarisation": {"nearly perpendicular to the bc plane": 2.24, "at 4° from c": 2.37, "along b": 2.4}, "birefringence_at_long_wavelengths": 0.126, "birefringence_at_589_nm": 0.156, "abbe_number": 17, "onset_of_direct_absorption_at_1_per_μm_eV": 3.56, "onset_above_band_gap_eV": 0.06, "onset_of_direct_absorption_at_10_per_μm_eV": 4.21, "direct_absorption_at_589_nm_per_μm": 0, "efficiency_of_an_ideal_solar_cell_0.5_μm_thick_by_direct_absorption_percent": 1.0}, "ground_state": {"method": "r²SCAN+rVV10", "program": "our DFT code", "energy_above_hull_meV_per_atom": 0, "magnetic_order_without_4f_moments": "none"}, "notes_on_the_results": {"notes": ["Every transition is moved up by 0.58 eV, which makes the least direct gap 3.56 eV, as in HSE06. The band gap in HSE06 is 3.50 eV, and without phonons nothing is absorbed between the two.", "The transition across r²SCAN+rVV10's least direct gap, at Γ, is allowed: its Kane energy 2|p|²/m is 1.29 eV, as a mean over polarisations.", "Some polarisation reaches 1 per μm at 3.56 eV, and at 4.28 eV all of them do, a spread of 0.72 eV. The first polarisation lies along c and the last nearly perpendicular to the bc plane, 86° apart.", "Up to 11 eV, the mean ε₂, smoothed, has a peak of 8.4 at 7.0 eV."], "on_the_method": {"known_error": "We have no test with 4f electrons held in the core, and in our tests on 54 other crystals with direct gaps over 1.2 eV, it missed the refractive index measured below the gap by 3% on average."}}, "run_times": {"this_property": ["Our DFT code, HSE06 single point with band energies (12 atoms, 36 k-points, bands at 7 k-points): 2.2 min on 16 vCPUs (AMD EPYC).", "Our DFT code, r²SCAN+rVV10 single point with independent-particle optics, 2 runs (12 atoms, 48 k-points): 30 s (1 k-point for the optics, 46 empty bands) and 10 min (80 empty bands) on 4 vCPUs (AMD EPYC).", "Together these used 78 vCPU-minutes."]}}